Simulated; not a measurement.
{"material": "amorphous Sc₀.₉Mg₀.₁O₁.₂₄N₀.₁₄ on GaP", "family": "amorphous insulators on silicon, germanium and other cubic channels", "design": {"channel": "GaP", "host": "Sc", "guest": "Mg", "share": 0.1, "nitrogen": 0.1}, "what": "one cell of amorphous Sc₀.₉Mg₀.₁O₁.₂₄N₀.₁₄", "formula": "Mg5Sc43N7O59", "method": "Quenched from the melt with the learned potential PET-MAD, which also gave the vibrations, and relaxed with its cell in r²SCAN (our DFT code). The gap with vibrations is from one snapshot, so its difference from the gap at rest is noisy. A gap is at Γ. It passes over one filled level for every 20 anions, and up to as many empty ones that are spread over fewer than ten atoms. Our DFT code is version 0.2.0, and VASP is version 6.6.1, in our patched build r10. PET-MAD gives forces in two ways, as the gradient of its energy and by a quicker direct prediction, which needn't agree with it. This cell was quenched with the gradient, and the glasses in the method's own check against measurements with the direct forces. The optical permittivity is from r²SCAN in VASP.", "check_against_measurements": {"summary": "This method failed its check, against internal photoemission from one group on 12 channels and photoemission from seven groups on silicon. Between channels, a change in the insulator's conduction edge over the channel's valence edge was 0.68 eV off (root mean square), where 0.5 was allowed and predicting no change gives 0.70. A change of insulator was 0.69 eV off for electrons, against 0.64, and 0.87 for holes, against 0.92. Without silica, both were about twice as far off as predicting no change. Against internal photoemission, the conduction edges of insulators other than silica lay 0.5 eV too low on silicon, on average, and 0.5 eV too high on germanium. Barriers for holes were 0.7 eV too high on average, and Al₂O₃'s and HfO₂'s on silicon 0.9 to 2.3 eV too high. Nine of the alloy channels weren't compared, SiGe among them. The channel's gap, which the barrier for electrons subtracts, is unchecked, as are the density, the permittivity and the bonds.", "properties": {}}, "caveats": ["By our own rule, a cell is partly crystallised if its cations' strongest Bragg peak is over half a perfect crystal's. Glassy ones have 0.15 to 0.4 of it, and some lie between.", "The hybrid's gaps of these glasses can miss those of real films by about 2 eV either way. Silica's is 9.9 eV against a measured 8.9 (Afanas'ev and Stesmans, 2000)."], "quench_ps": 13.8, "partly_crystallised": false, "density_g_cm3": 3.614, "optical_permittivity_zz": 4.37, "gap_ev": {"r2scan": 3.615, "hse06": 4.631, "dielectric_dependent_pbe0": 5.194, "dielectric_dependent_pbe0_with_vibrations": 5.058}, "cations": {"Mg": {"anions_around": 4.6, "median_bond_angstrom": 2.046}, "Sc": {"anions_around": 5.651, "median_bond_angstrom": 2.111}}, "largest_force_left_ev_angstrom": 0.039, "structure_from_learned_potential": {"lattice_angstrom": [[11.241, 0.0, 0.0], [0.0, 11.241, 0.0], [0.0, 0.0, 11.241]], "sites_fractional": [["Sc", 0.1307, 0.121, 0.2396], ["Sc", 0.6046, 0.5468, 0.5206], ["Sc", 0.6221, 0.049, 0.9836], ["Mg", 0.6586, 0.3103, 0.3296], ["Sc", 0.7625, 0.5229, 0.7696], ["O", 0.9883, 0.2842, 0.9226], ["O", 0.5392, 0.2187, 0.7107], ["O", 0.0799, 0.1911, 0.4251], ["Sc", 0.7039, 0.5429, 0.0883], ["Sc", 0.9681, 0.0154, 0.0324], ["O", 0.5369, 0.53, 0.9363], ["O", 0.2802, 0.6144, 0.8399], ["Sc", 0.3818, 0.3011, 0.39], ["O", 0.9735, 0.4085, 0.387], ["O", 0.7823, 0.9052, 0.3045], ["O", 0.9536, 0.4826, 0.7822], ["O", 0.2354, 0.6903, 0.3935], ["O", 0.5297, 0.7593, 0.7571], ["O", 0.8887, 0.8541, 0.0703], ["Mg", 0.5069, 0.5356, 0.2648], ["O", 0.4495, 0.0223, 0.9406], ["Sc", 0.1324, 0.5347, 0.7132], ["Mg", 0.5037, 0.2944, 0.1174], ["Sc", 0.4058, 0.7364, 0.127], ["Sc", 0.6972, 0.9997, 0.4644], ["O", 0.0747, 0.703, 0.7472], ["Sc", 0.8836, 0.2176, 0.4347], ["O", 0.2334, 0.2012, 0.833], ["O", 0.4217, 0.7879, 0.9615], ["Sc", 0.862, 0.4918, 0.5055], ["O", 0.6662, 0.8202, 0.4926], ["Sc", 0.146, 0.0442, 0.8302], ["Sc", 0.2968, 0.2995, 0.7004], ["O", 0.5896, 0.7019, 0.1092], ["O", 0.0029, 0.8643, 0.5439], ["O", 0.6827, 0.1876, 0.4817], ["N", 0.4141, 0.8459, 0.2721], ["Sc", 0.1168, 0.3572, 0.4828], ["O", 0.6076, 0.2402, 0.9823], ["Sc", 0.4276, 0.5784, 0.7275], ["O", 0.8667, 0.3219, 0.5887], ["Sc", 0.968, 0.7038, 0.1455], ["O", 0.0856, 0.0776, 0.6655], ["Sc", 0.1678, 0.7407, 0.8979], ["Sc", 0.9341, 0.3699, 0.2142], ["N", 0.8187, 0.2424, 0.2693], ["O", 0.3359, 0.3349, 0.0764], ["O", 0.4497, 0.659, 0.5566], ["N", 0.3267, 0.2053, 0.5358], ["Sc", 0.9625, 0.291, 0.7422], ["Sc", 0.2257, 0.8385, 0.2887], ["O", 0.7585, 0.6436, 0.9046], ["O", 0.7456, 0.3403, 0.8088], ["O", 0.9764, 0.0369, 0.2203], ["O", 0.3594, 0.9814, 0.6569], ["O", 0.4712, 0.4511, 0.4209], ["Sc", 0.9904, 0.4846, 0.9586], ["Sc", 0.1709, 0.2618, 0.9908], ["O", 0.2427, 0.901, 0.8648], ["O", 0.165, 0.4546, 0.9853], ["O", 0.4989, 0.2195, 0.2786], ["O", 0.6207, 0.0075, 0.1568], ["O", 0.2259, 0.8117, 0.1025], ["N", 0.141, 0.0785, 0.0238], ["O", 0.0091, 0.675, 0.9722], ["Sc", 0.0688, 0.6136, 0.3723], ["Sc", 0.9501, 0.7151, 0.6112], ["O", 0.9049, 0.66, 0.4281], ["Sc", 0.5834, 0.7151, 0.9269], ["Sc", 0.4143, 0.9013, 0.811], ["Sc", 0.8733, 0.7959, 0.8968], ["N", 0.7679, 0.617, 0.618], ["O", 0.0555, 0.5465, 0.2001], ["O", 0.6056, 0.4262, 0.1812], ["O", 0.5856, 0.657, 0.3607], ["O", 0.0991, 0.2915, 0.1707], ["O", 0.6519, 0.0031, 0.6435], ["Sc", 0.292, 0.9744, 0.0423], ["Sc", 0.3233, 0.5557, 0.4694], ["Sc", 0.2103, 0.4443, 0.1852], ["Sc", 0.9689, 0.9227, 0.3756], ["O", 0.8575, 0.1372, 0.7424], ["O", 0.0635, 0.5533, 0.5507], ["O", 0.513, 0.9962, 0.4353], ["Sc", 0.352, 0.489, 0.9718], ["N", 0.8463, 0.4327, 0.059], ["O", 0.9897, 0.9446, 0.8638], ["O", 0.8739, 0.0438, 0.4901], ["O", 0.2954, 0.4899, 0.6311], ["O", 0.7162, 0.4494, 0.425], ["O", 0.6872, 0.874, 0.9502], ["Sc", 0.4695, 0.0272, 0.2654], ["Mg", 0.7952, 0.0788, 0.2068], ["Mg", 0.7539, 0.7195, 0.3654], ["Sc", 0.1936, 0.0739, 0.5273], ["O", 0.1214, 0.3443, 0.6691], ["O", 0.3866, 0.3977, 0.8214], ["O", 0.0458, 0.7815, 0.284], ["O", 0.3036, 0.0604, 0.2031], ["N", 0.2394, 0.4205, 0.3651], ["O", 0.3602, 0.5634, 0.1537], ["O", 0.798, 0.6699, 0.1921], ["Sc", 0.716, 0.8354, 0.1377], ["Sc", 0.493, 0.7947, 0.429], ["O", 0.8091, 0.1012, 0.0278], ["O", 0.5801, 0.4839, 0.6958], ["Sc", 0.6779, 0.8062, 0.6642], ["Sc", 0.4762, 0.0915, 0.5925], ["Sc", 0.7167, 0.2047, 0.6586], ["Sc", 0.801, 0.2745, 0.9742], ["Sc", 0.5585, 0.3484, 0.8323], ["Sc", 0.9282, 0.9891, 0.6676], ["O", 0.1567, 0.9787, 0.3777], ["O", 0.8431, 0.8314, 0.7204]]}, "structure_after_r2scan": {"lattice_angstrom": [[11.089, -0.249, -0.034], [-0.249, 11.051, -0.044], [-0.034, -0.044, 11.616]], "sites_fractional": [["Sc", 0.1334, 0.117, 0.214], ["Sc", 0.6056, 0.5409, 0.5236], ["Sc", 0.6097, 0.0365, 0.9904], ["Mg", 0.6562, 0.3061, 0.3357], ["Sc", 0.7753, 0.5196, 0.7602], ["O", 0.9995, 0.2825, 0.9193], ["O", 0.5062, 0.2357, 0.7088], ["O", 0.058, 0.2037, 0.444], ["Sc", 0.705, 0.5267, 0.0945], ["Sc", 0.9645, 0.0187, 0.0139], ["O", 0.5742, 0.5032, 0.96], ["O", 0.2682, 0.6655, 0.7781], ["Sc", 0.3742, 0.2916, 0.4007], ["O", 0.9762, 0.4278, 0.3805], ["O", 0.7874, 0.8982, 0.289], ["O", 0.9605, 0.4777, 0.7922], ["O", 0.2364, 0.6949, 0.3916], ["O", 0.524, 0.7522, 0.7683], ["O", 0.9013, 0.8458, 0.0427], ["Mg", 0.5197, 0.5227, 0.2799], ["O", 0.4393, 0.9697, 0.9461], ["Sc", 0.1238, 0.5557, 0.7049], ["Mg", 0.507, 0.2817, 0.1233], ["Sc", 0.4208, 0.7262, 0.1424], ["Sc", 0.6804, 0.0121, 0.4904], ["O", 0.0292, 0.7071, 0.742], ["Sc", 0.8706, 0.224, 0.4445], ["O", 0.246, 0.2045, 0.8335], ["O", 0.3985, 0.6822, 0.9653], ["Sc", 0.8661, 0.5014, 0.5013], ["O", 0.6699, 0.8282, 0.5057], ["Sc", 0.1681, 0.0364, 0.8132], ["Sc", 0.3014, 0.3077, 0.699], ["O", 0.5985, 0.6967, 0.1055], ["O", 0.0276, 0.9023, 0.5412], ["O", 0.6808, 0.2027, 0.4891], ["N", 0.4228, 0.8393, 0.2803], ["Sc", 0.1122, 0.3707, 0.4901], ["O", 0.5982, 0.2309, 0.9795], ["Sc", 0.4185, 0.5842, 0.7179], ["O", 0.8731, 0.3415, 0.594], ["Sc", 0.9774, 0.7065, 0.1342], ["O", 0.0778, 0.1103, 0.6786], ["Sc", 0.2067, 0.6966, 0.9452], ["Sc", 0.9356, 0.3669, 0.2158], ["N", 0.8177, 0.2407, 0.2786], ["O", 0.3419, 0.3305, 0.0753], ["O", 0.459, 0.6628, 0.5551], ["N", 0.3111, 0.1969, 0.542], ["Sc", 0.9728, 0.2888, 0.74], ["Sc", 0.2326, 0.8485, 0.2877], ["O", 0.7605, 0.6654, 0.8618], ["O", 0.7338, 0.341, 0.8091], ["O", 0.9733, 0.0358, 0.2029], ["O", 0.3249, 0.9801, 0.6997], ["O", 0.4722, 0.4442, 0.4288], ["Sc", 0.0034, 0.4733, 0.9612], ["Sc", 0.1814, 0.2607, 0.984], ["O", 0.2215, 0.8734, 0.8926], ["O", 0.1926, 0.4917, 0.9863], ["O", 0.4893, 0.2166, 0.2859], ["O", 0.6153, 0.0115, 0.1602], ["O", 0.2427, 0.7923, 0.1101], ["N", 0.1472, 0.0811, 0.0241], ["O", 0.025, 0.6633, 0.9691], ["Sc", 0.0663, 0.6206, 0.3638], ["Sc", 0.952, 0.7425, 0.5933], ["O", 0.9082, 0.6843, 0.4252], ["Sc", 0.5928, 0.705, 0.9265], ["Sc", 0.3787, 0.8565, 0.8095], ["Sc", 0.9212, 0.7822, 0.8616], ["N", 0.773, 0.6183, 0.611], ["O", 0.0642, 0.5493, 0.1962], ["O", 0.6117, 0.4141, 0.1934], ["O", 0.5913, 0.6571, 0.3649], ["O", 0.1002, 0.2945, 0.1609], ["O", 0.6266, 0.0363, 0.6509], ["Sc", 0.2856, 0.9639, 0.0413], ["Sc", 0.3263, 0.5576, 0.4622], ["Sc", 0.2161, 0.4459, 0.1911], ["Sc", 0.9649, 0.9282, 0.3638], ["O", 0.8422, 0.1481, 0.7396], ["O", 0.0641, 0.5674, 0.5443], ["O", 0.4974, 0.996, 0.4502], ["Sc", 0.3834, 0.4914, 0.9916], ["N", 0.8503, 0.4234, 0.0557], ["O", 0.9922, 0.9621, 0.8462], ["O", 0.8621, 0.0441, 0.4886], ["O", 0.2972, 0.4875, 0.6156], ["O", 0.717, 0.4518, 0.4244], ["O", 0.6697, 0.8714, 0.9631], ["Sc", 0.4719, 0.0231, 0.2737], ["Mg", 0.7942, 0.0796, 0.2038], ["Mg", 0.7561, 0.7281, 0.3556], ["Sc", 0.1538, 0.0784, 0.5213], ["O", 0.1254, 0.3594, 0.6719], ["O", 0.3837, 0.4279, 0.8256], ["O", 0.0497, 0.7884, 0.2746], ["O", 0.3051, 0.0371, 0.2018], ["N", 0.2392, 0.414, 0.3656], ["O", 0.3786, 0.5537, 0.1782], ["O", 0.8089, 0.6659, 0.1849], ["Sc", 0.7312, 0.8309, 0.126], ["Sc", 0.4998, 0.7948, 0.4337], ["O", 0.804, 0.0994, 0.0261], ["O", 0.5828, 0.4936, 0.7014], ["Sc", 0.6824, 0.7707, 0.6683], ["Sc", 0.4467, 0.0848, 0.612], ["Sc", 0.6963, 0.2156, 0.6643], ["Sc", 0.7968, 0.269, 0.9621], ["Sc", 0.5523, 0.3548, 0.8385], ["Sc", 0.9232, 0.0081, 0.6711], ["O", 0.1491, 0.9969, 0.3608], ["O", 0.8416, 0.8449, 0.703]]}, "run_times": ["r²SCAN and HSE06 on the channel's crystal in our DFT code (8 atoms): 15 s on 16 vCPUs (AMD EPYC).", "melt and quench of the insulator on the channel with PET-MAD, 10 runs (226 atoms): 591 to 1,302 s each on 16 vCPUs (AMD EPYC, Intel Xeon).", "r²SCAN relaxation of the stack in our DFT code, 10 runs (226 atoms): 147 to 537 s each on 16 vCPUs (Intel Xeon).", "melt, quench and vibrations of the glass with PET-MAD, on its energy's gradient, 6 runs (114 atoms): 2,587 to 3,661 s each on 4 vCPUs (AMD EPYC, Intel Xeon).", "r²SCAN relaxation of the glass in our DFT code, 6 runs (114 atoms): 197 to 869 s each on 16 vCPUs (Intel Xeon).", "levels of the glass in our DFT code, once with HSE06 and twice with dielectric-dependent PBE0, 6 runs (114 atoms): 261 to 738 s each on 16 vCPUs (AMD EPYC, Intel Xeon)."]}